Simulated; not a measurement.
{"step": "MoCl* → Mo* + Cl*", "face": "β-Mo₂N(001)", "about": "Part of a network of reactions for the thermal atomic layer deposition of Mo2N on itself. The slab was cut from the crystal at rev-vdW-DF2's lattice (a = 4.244, c = 7.987 Å), and is 10.3 Å thick, with its lowest 67% of atoms held and Mo and N outermost. In rev-vdW-DF2 it had the lowest surface energy of 12 endings with the film's own formula, of 8 low-index faces that aren't polar, each in its smallest cell. In rev-vdW-DF2's tests of this slab with Cl, CO and an adatom, a finer k-mesh than the energies' moved an energy of adsorption by up to 0.03 eV (1.3%), a wider cell (where the site was the same) by 0.01 eV (0.4%), and more held layers by 0.01 eV (0.6%), where the percentages are of those energies' mean size. In rev-vdW-DF2 3.5% of the bulk crystal's phonon modes are imaginary, down to 125i cm⁻¹, so it may distort, though this slab didn't. By that functional's static energies this ending would take up more N wherever the film is stable, so a lone fragment here binds to a face that would probably be partly covered. Vibrations are taken on a rigid slab, so by the reduced mass the stretch of a bond to one of its N, other than H's, can be a quarter or more too low. The film is taken to be this form of the crystal, though it may grow in another, or be amorphous.", "method": "Plane-wave PAW DFT in our DFT code. rev-vdW-DF2 made the structures and vibrations, from starts that learned potentials proposed, and r²SCAN+rVV10, optB88-vdW and RPBE are single points on those structures. optB88-vdW is close kin to rev-vdW-DF2, so their agreement shows little, and RPBE has no dispersion, so it binds large fragments too weakly. A star marks what is adsorbed. Each fragment is alone in its cell on a clean face, where a film that grows is crowded and rough. Energies are electronic, with no zero-point energy unless they say so. The slab is Mo72N36, with its lowest 72 atoms held, in a cell of 1.08 nm² by 25 Å, with a dipole correction. Its k-mesh is 2×2 shifted for structures and 3×3 shifted for energies, which are extrapolated from a Gaussian smearing of 0.2 eV. Each energy had a search for lower electronic states. rev-vdW-DF2's also tested for a magnet, and the other methods have spin only where it found one. Wavenumbers are with the slab held still, so by the reduced mass the stretch of a bond to one of its atoms is too low, by up to about half where that atom is much the lighter. Reactants and products are each at their lowest found, and apart, from runs that aren't among those timed here. Atoms count as bonded within 1.22 times the sum of their covalent radii plus 0.1 Å, and hollows of different stacking aren't told apart.", "search": "The learned potential PET-MAD began 18 scans and 40 guesses with the bonds half made, and refined the lowest, which it also tried at 24 other places. Another learned potential climbed from 32 copies of the lowest tops. DFT tried 3 of the lowest paths, and a lower one may exist. Moves between sites and conformers are taken to be faster than the step. One calculator jumped between all these structures, which is the likely cause of any warning on its trajectory's energy.", "known_errors": ["Against 15 barriers of small molecules on Ru, Rh, Ir and NiAl, derived from measurements (three are those of functionals that match molecular beams, one of them RPBE), the mean absolute error was 0.41 eV (46% of the mean size) in rev-vdW-DF2, 0.50 (55%) in r²SCAN+rVV10, 0.35 (39%) in optB88-vdW and 0.16 (18%) in RPBE. On average rev-vdW-DF2 put the 7 from the gas 0.56 eV (77%) too low, the 5 splittings on the surface 0.29 eV (31%) too low and the 3 recombinations 0.28 eV (22%) too high. In rev-vdW-DF2, 29 differences between them of over 0.2 eV (0.87 on average) were 58% off, and 86% had the right sign. So rev-vdW-DF2 missed our pass mark (0.2 eV and 25%, with differences under 50% off and 85% right in sign). RPBE met it. Trends between faces are barely tested. No measured case had a halogen, a precursor or a large ligand, or was on Mo or a silicide.", "In all 26 whole reactions that were checked against tabulated enthalpies (of metal halides, carbonyls and RuO₄), all four methods put the way from the gaseous precursor to the film too far uphill, by a mean 1.6 to 1.9 eV a molecule (47% to 57% of the mean size). Their spread doesn't show this error, and how it's shared among the steps is unknown.", "A random 162 steps were searched again on PET-MAD alone, about three times as hard and from another seed. In rev-vdW-DF2 its top was over 0.1 eV lower (about 14% of a typical barrier) in 24, and that much higher in 11. Only 10 of the lower ones were converged saddles that lead to the products, and those were at most 0.5 eV lower.", "As a test of the program alone, VASP made r²SCAN+rVV10 single points on the same structures for 1099 steps of smaller fragments without spin. Its barriers differed from our DFT code's by a mean 0.004 eV (0.6% of their mean size), and by at most 0.03."], "outcome": "The top is a saddle that was converged on DFT's forces, with a negative curvature along its mode. DFT relaxations from its two sides gave the structures before and after it. Those could stop at 0.05 eV/Å, so either may be a shelf and no true minimum.", "top_above_the_reactants_eV": {"rev-vdW-DF2": 0.55, "r²SCAN+rVV10": 0.54, "optB88-vdW": 0.52, "RPBE": 0.82, "range": "0.30 eV, 49% of their mean size (0.03 eV without RPBE)"}, "reaction_energy_eV": {"rev-vdW-DF2": 0.43, "r²SCAN+rVV10": 0.54, "optB88-vdW": 0.42, "RPBE": 0.76, "range": "0.34 eV, 63% of their mean size (0.12 eV without RPBE)", "signs": "agree"}, "rates": {"about": "By transition-state theory, at kT/h over the highest in free energy of the top and the two sides, with no tunnelling, diffusion or count of equivalent paths. Where two fragments meet, a constant is per site, and is to be multiplied by both coverages. The adsorbate's atoms vibrate harmonically on a rigid slab, with imaginary modes and those under 50 cm⁻¹ raised to that, which understates the entropy of what is loosely bound.", "°C": [200, 300, 400], "forward": {"rev-vdW-DF2_zero_point_change_to_the_top_eV": -0.01, "rev-vdW-DF2_prefactor_over_the_top_at_300_°C_per_s": "1.5e+12", "log10_rate_constant_per_s": {"rev-vdW-DF2": [6.4, 7.5, 8.2], "r²SCAN+rVV10": [6.5, 7.5, 8.2], "optB88-vdW": [6.7, 7.7, 8.4], "RPBE": [3.6, 5.1, 6.2], "range": [3.1, 2.6, 2.2], "range_without_RPBE": [0.3, 0.2, 0.2]}}, "backward": {"rev-vdW-DF2_zero_point_change_to_the_top_eV": 0.0, "rev-vdW-DF2_prefactor_over_the_top_at_300_°C_per_s": "1.5e+12", "log10_rate_constant_per_s": {"rev-vdW-DF2": [10.9, 11.2, 11.3], "r²SCAN+rVV10": [12.2, 12.2, 12.2], "optB88-vdW": [11.1, 11.3, 11.5], "RPBE": [11.6, 11.7, 11.8], "range": [1.3, 1.0, 0.9], "range_without_RPBE": [1.3, 1.0, 0.9]}}}, "in_rev-vdW-DF2": {"apart": {"MoCl*": "Mo to 5 Mo", "Mo*": "Mo to 5 Mo", "Cl*": "Cl to 2 Mo"}, "along_the_path": {"before": {"eV_against_the_top_on_the_structures_mesh": -0.35, "parting_Mo1–Cl2_Å": 2.44, "bonded": "Mo to 5 Mo; Cl to 1 Mo"}, "top": {"eV_against_the_top_on_the_structures_mesh": 0.0, "parting_Mo1–Cl2_Å": 3.15, "bonded": "Mo to 5 Mo; Cl to 1 Mo"}, "after": {"eV_against_the_top_on_the_structures_mesh": -0.07, "parting_Mo1–Cl2_Å": 3.73, "bonded": "Mo to 5 Mo; Cl to 2 Mo"}}, "at_the_top": {"bonds_to_the_slab_Å": {"Mo1–Mo(s)": [2.31, 2.58, 2.62, 2.82, 3.37], "Cl2–Mo(s)": [2.46]}, "bader_charge_e": -0.54, "bader_charges_e": {"Mo1": 0.09, "Cl2": -0.63}, "work_function_eV": {"clean": 4.15, "with_it": 4.2}, "d_band_centre_of_the_bonded_atoms_when_clean_eV": -0.33, "largest_move_of_a_slab_atom_Å": 0.25, "wavenumbers_cm-1": "85i 83 96 110 190 246", "structure_Å": "Mo1 0.00 0.00 1.28; Cl2 -2.06 2.28 1.98; Mo(s) -0.18 -0.28 -2.08; Mo(s) 1.32 1.20 -0.20; Mo(s) -1.62 -1.72 -0.25; Mo(s) -1.73 1.20 -0.22; Mo(s) 1.27 -1.74 -0.22"}}, "run_times": ["a search for a fragment's poses with the learned potential PET-MAD (110 atoms): 215 s on 16 vCPUs (Intel Xeon).", "a search for a step's saddles with the learned potential PET-MAD (110 atoms): 552 s on 16 vCPUs (AMD EPYC).", "rev-vdW-DF2 search for a saddle and its ends in our DFT code, with the learned potential PET-MAD choosing the steps, 2 runs (110 atoms): 1,000 to 1,068 s each on 16 vCPUs (AMD EPYC, Intel Xeon).", "rev-vdW-DF2 relaxation of a slab in our DFT code (108 atoms): 56 s on 16 vCPUs (AMD EPYC).", "rev-vdW-DF2 single point on a slab in our DFT code, with a search for lower electronic states, 3 runs (108 to 110 atoms): 35 to 473 s each on 16 vCPUs (AMD EPYC, Intel Xeon).", "r²SCAN+rVV10 single point on a slab in our DFT code, with a search for lower electronic states, 2 runs (108 to 110 atoms): 332 to 952 s each on 16 vCPUs (Intel Xeon).", "optB88-vdW single point on a slab in our DFT code, with a search for lower electronic states, 2 runs (108 to 110 atoms): 79 to 247 s each on 16 vCPUs (AMD EPYC, Intel Xeon).", "RPBE single point on a slab in our DFT code, with a search for lower electronic states, 2 runs (108 to 110 atoms): 88 to 180 s each on 16 vCPUs (Intel Xeon).", "searches for saddles and their ends with a learned potential, and not DFT (110 atoms): 17 s on one shared H100.", "rev-vdW-DF2 force constants of an adsorbate by finite differences in our DFT code (110 atoms): 253 s on 16 vCPUs (AMD EPYC)."]}